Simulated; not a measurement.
{"formula": "Mg(VO)2(PO4)2", "space_group": "C2/m", "property": "effective masses", "method": {"name": "r²SCAN+U without spin–orbit coupling or phonons, as the bare bands' conductivity masses, averaged over each edge's carriers at 300 K", "program": "The DFT code and BoltzTraP2 26.3.1"}, "notes": ["A carrier's mass is the harmonic mean over directions.", "The distance to the next band is the least at one k-point, among the states within 0.1 eV of the edge.", "The moments are held in their order, which a real crystal may have lost at 300 K. Another order, even of nearly the same energy, can halve or double a heavy mass.", "Values are capped at 50 mₑ. A heavier mass is only rough, and the interpolation's noise can make it far too light.", "These masses can depend strongly on the U, and with the same U two codes differed by a quarter in one of our tests. Real carriers in such a crystal may hop as small polarons, which are left out.", "The remaining notes are on the crystal's structure and ground state.", "r²SCAN+U can choose the wrong magnetic order, or give one to a crystal that really has none.", "A U can give moments to a compound with one d electron that really has none, as it does the metal SrVO₃, and VO₂, whose ions really pair."], "caution": "Some of these results are doubtful; see the notes after them.", "values": {"electron_mass_mₑ": 9.4, "electron_masses_by_direction_mₑ": {"along b": 4.4, "along a": 11, "normal to the ab plane": "over 50"}, "electron_density_of_states_mass_mₑ": 16, "effective_density_of_conduction_states_at_300_K_per_cm3": 1.6e+21, "distance_to_the_next_conduction_band_of_its_spin_eV": 0.0, "hole_mass_mₑ": 8.9, "hole_masses_by_direction_mₑ": {"along b": 3.3, "at 19° from the normal to the ab plane": 36, "at 19° from a": "over 50"}, "hole_density_of_states_mass_mₑ": 12, "effective_density_of_valence_states_at_300_K_per_cm3": 1.1e+21, "distance_to_the_next_valence_band_of_its_spin_eV": 0.01}, "structure": {"cell": {"a": 8.817, "b": 6.372, "c": 6.362, "beta": 101.23}, "sites": [["Mg", "2a", 0, 0, 0], ["V", "4i", 0.3273, 0, 0.7927], ["P", "4i", 0.2725, 0, 0.2645], ["O", "4i", 0.1446, 0, 0.7873], ["O", "4i", 0.3461, 0, 0.498], ["O", "4i", 0.4002, 0, 0.1266], ["O", "8j", 0.1585, 0.1854, 0.1968]], "relaxed_in": "r²SCAN+U (U = 1 eV on V)", "starting_structure": "a calculated one from the Materials Project"}, "ground_state": {"method": "r²SCAN+U", "program": "dft", "energy_above_hull_meV_per_atom": 28, "magnetic_order": "antiferromagnetic"}, "notes_on_the_results": {"notes": ["Electrons: 4.40 mₑ along b, 10.9 along a and 7500 normal to the ab plane, with a harmonic mean of 9.40. Their density-of-states mass, with all bands and valleys, is 16.2 mₑ. At the edge's own wavevector, the next band of its spin lies 0.06 eV higher. Among the states within 0.1 eV of the edge, that vertical distance falls to zero.", "Holes: 3.32 mₑ along b, 35.7 at 19° from the normal to the ab plane and 110 at 19° from a, with a harmonic mean of 8.88. Their density-of-states mass, with all bands and valleys, is 12.3 mₑ. At the edge's own wavevector, the next band of its spin lies 0.13 eV lower. Among the states within 0.1 eV of the edge, that vertical distance falls to about 0.01 eV.", "The gap of these bands, 2.12 eV, is well under HSE06's, 3.83, but HSE06 can overstate the gaps of such compounds, so either may be the nearer.", "The magnetic cell is twice as large as the crystal's primitive cell. That folds the bands, so the next band can be the same one, brought from another wavevector.", "The remaining notes are on the crystal's structure and ground state.", "The crystal lies 28 meV per atom above another structure of this formula, one built by analogy with a form of NiV₂P₂O₁₀, in space group P2_1/c."], "on_the_method": {"known_error": "We have no test on magnets or on bands as narrow as its electrons' and holes', whose masses depend strongly on the functional and the U, and whose real carriers often hop as small polarons."}}, "run_times": {"this_property": ["r²SCAN+U single point with band energies, 5 runs (30 atoms, 128 k-points, spin-polarised): from 14 s (bands at 1 k-point) to 1.9 min (bands at 320 k-points) on 16 vCPUs (AMD EPYC), summing to 5.1 min.", "BoltzTraP2, band interpolation and Boltzmann transport (30 atoms, 12 bands, 314 irreducible k-points): 6 s on 4 vCPUs (AMD EPYC).", "Together these used 82 vCPU-minutes."]}}